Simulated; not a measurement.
{"formula": "Fe2WAl", "space_group": "P4/mmm", "property": "altermagnetism and spin splitting", "method": {"name": "r²SCAN", "program": "dft", "known_error": "Its classing of a given order agreed with a second analysis for all 137 antiferromagnets in our tests, so it is as sure as the calculated order and structure."}, "notes": ["The values leave out spin–orbit coupling.", "The remaining notes are on the crystal's structure and ground state.", "r²SCAN puts the magnetic metals Cr, Fe and Co too low in energy beside many of their compounds, so one that has been made can seem unstable, most of all where that element is among its competing phases.", "r²SCAN can give a metal moments that are too large, or that the real one lacks, and can choose the wrong order."], "caution": "The crystal's structure or ground state is in some doubt; see the notes after the results.", "structure": {"cell": {"a": 4.156, "c": 3.078}, "sites": [["Fe", "2e", 0, 0.5, 0.5], ["W", "1a", 0, 0, 0], ["Al", "1c", 0.5, 0.5, 0]], "relaxed_in": "r²SCAN", "starting_structure": "a calculated one from the Open Quantum Materials Database"}, "values": {"is_altermagnet": false, "largest_spin_moment_within_a_sphere_μB": 2.48, "best_other_order_less_best_altermagnet_meV_per_magnetic_atom": -122}, "ground_state": {"method": "r²SCAN", "program": "dft", "energy_above_hull_meV_per_atom": 136, "magnetic_order": "antiferromagnetic"}, "notes_on_the_results": {"notes": ["In the calculated order, spins are parallel out to 2.94 Å, and opposed in all of the Fe–Fe pairs at 3.08 Å and in none at 4.16 Å. The real crystal's pattern can be another.", "It isn't an altermagnet, since a translation takes one spin's atoms to the other's, which makes the two spins' bands the same at every k-point. Of the orders that were searched, the best altermagnet lies 122 meV per Fe higher. That compares the best order of each sort on the structure and k-points of the search's rougher runs, and so leaves out what each gains by relaxing.", "The remaining notes are on the crystal's structure and ground state.", "Another structure of this formula, one from the Materials Project in space group Fm-3m, lies 72 meV per atom below the crystal."]}}